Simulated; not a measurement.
{"material": "amorphous B₀.₈Hf₀.₂O₁.₃₇N₀.₁₅ on GaN", "family": "amorphous insulators on GaN and silicon carbide", "design": {"channel": "GaN", "host": "B", "guest": "Hf", "share": 0.2, "nitrogen": 0.1}, "what": "one periodic stack of amorphous B₀.₈Hf₀.₂O₁.₃₇N₀.₁₅ and GaN(0001), with two interfaces", "formula": "Ga120Hf10B40H18N128O77", "method": "Quenched from the melt with the learned potential PET-MAD, and partly relaxed in r²SCAN with the channel's inner planes held. The barriers use this stack's line-up, HSE06 edges for the channel, and dielectric-dependent PBE0 edges for the vibrating glass. The channel is two mirrored halves, whose backs are capped with hydrogen and face each other across a gap.", "check_against_measurements": {"summary": "Barriers for holes were compared with 18 photoemission values from three groups, mostly of simple oxides on GaN. A change of insulator within one group's values was 0.63 eV off, against 1.03 eV for predicting no change, but among the metal oxides alone it was hardly better than predicting no change. Barriers for electrons failed the same check (1.6 eV off, no better than no change), and oxynitrides, the interface's own dipole and the other properties are unchecked.", "properties": {"barrier for holes": {"bar": "missed, with an error in a change of 0.63 eV, where 0.5 was allowed and predicting no change gives 1.03", "least_change_taken_as_resolved": "0.65 eV"}}, "failed": {"barrier for electrons": "an error in a change of 1.63 eV, against a bar of 0.50 and 1.60 for predicting no change"}}, "known_limit": "Against 12 measured cases on GaN and SiC, ten of this method's conduction edges were within about 0.8 eV, as often high as low. MgO's was about 3 eV too low, and that of an oxide of Al and Ti 1.5 eV too high. So a change in the barrier for electrons between insulators was no better than predicting none.", "caveats": ["By our own rule, a cell is partly crystallised if its cations' strongest Bragg peak is over half a perfect crystal's. Glassy ones have 0.15 to 0.4 of it, and some lie between.", "The hybrid's gaps of these glasses can miss those of real films by about 2 eV either way. Silica's is 9.9 eV against a measured 8.9 (Afanas'ev and Stesmans, 2000), and MgO's barriers on GaN are 2.3 eV for holes and 0.1 for electrons, against a measured 1.2 and 2.8 (Supardan and colleagues, 2019)."], "quench_ps": 13.8, "partly_crystallised": false, "strongest_bragg_peak_of_the_cations": 0.181, "barriers_ev": {"electrons": 2.982, "holes": 1.854}, "r2scan_gap_at_one_k_point_ev": 1.718, "largest_force_left_ev_angstrom": 0.393, "structure_from_learned_potential": {"lattice_angstrom": [[9.567, 5.524, 0.0], [-9.567, 5.524, 0.0], [0.0, 0.0, 47.026]], "sites_fractional": [["Ga", 0.9986, 0.4952, 0.5966], ["Ga", 0.1592, 0.8268, 0.5957], ["Ga", 0.9989, 0.9945, 0.5962], ["Ga", 0.164, 0.3313, 0.5943], ["Ga", 0.3275, 0.666, 0.5947], ["Ga", 0.3326, 0.1584, 0.5941], ["Ga", 0.4954, 0.4957, 0.5977], ["Ga", 0.6658, 0.8299, 0.596], ["Ga", 0.4979, 0.995, 0.5951], ["Ga", 0.6641, 0.3315, 0.598], ["Ga", 0.8327, 0.6676, 0.5982], ["Ga", 0.8441, 0.1711, 0.6], ["N", 0.1608, 0.6633, 0.582], ["N", 0.329, 0.9901, 0.582], ["N", 0.1668, 0.1616, 0.5829], ["N", 0.3334, 0.5007, 0.5833], ["N", 0.4985, 0.8305, 0.5822], ["N", 0.4982, 0.3307, 0.5834], ["N", 0.6633, 0.6595, 0.5837], ["N", 0.8342, 0.0011, 0.5839], ["N", 0.6692, 0.1655, 0.5856], ["N", 0.8296, 0.4983, 0.5845], ["N", 0.9966, 0.8291, 0.5817], ["N", 0.9996, 0.3328, 0.5811], ["Ga", 0.1653, 0.666, 0.5409], ["Ga", 0.3324, 0.9979, 0.5407], ["Ga", 0.1661, 0.1654, 0.5412], ["Ga", 0.3339, 0.5003, 0.5413], ["Ga", 0.5001, 0.833, 0.5409], ["Ga", 0.5006, 0.3338, 0.5416], ["Ga", 0.6667, 0.6654, 0.5419], ["Ga", 0.8339, 0.0013, 0.5421], ["Ga", 0.6685, 0.1673, 0.5425], ["Ga", 0.833, 0.5003, 0.5423], ["Ga", 0.9993, 0.8326, 0.541], ["Ga", 0.9992, 0.3332, 0.5408], ["N", 0.0, 0.5, 0.5278], ["N", 0.1667, 0.8333, 0.5278], ["N", 0.0, 0.0, 0.5278], ["N", 0.1667, 0.3333, 0.5278], ["N", 0.3333, 0.6667, 0.5278], ["N", 0.3333, 0.1667, 0.5278], ["N", 0.5, 0.5, 0.5278], ["N", 0.6667, 0.8333, 0.5278], ["N", 0.5, 0.0, 0.5278], ["N", 0.6667, 0.3333, 0.5278], ["N", 0.8333, 0.6667, 0.5278], ["N", 0.8333, 0.1667, 0.5278], ["Ga", 0.0, 0.5, 0.4862], ["Ga", 0.1667, 0.8333, 0.4862], ["Ga", 0.0, 0.0, 0.4862], ["Ga", 0.1667, 0.3333, 0.4862], ["Ga", 0.3333, 0.6667, 0.4862], ["Ga", 0.3333, 0.1667, 0.4862], ["Ga", 0.5, 0.5, 0.4862], ["Ga", 0.6667, 0.8333, 0.4862], ["Ga", 0.5, 0.0, 0.4862], ["Ga", 0.6667, 0.3333, 0.4862], ["Ga", 0.8333, 0.6667, 0.4862], ["Ga", 0.8333, 0.1667, 0.4862], ["N", 0.1667, 0.6667, 0.4726], ["N", 0.3333, 1.0, 0.4726], ["N", 0.1667, 0.1667, 0.4726], ["N", 0.3333, 0.5, 0.4726], ["N", 0.5, 0.8333, 0.4726], ["N", 0.5, 0.3333, 0.4726], ["N", 0.6667, 0.6667, 0.4726], ["N", 0.8333, 1.0, 0.4726], ["N", 0.6667, 0.1667, 0.4726], ["N", 0.8333, 0.5, 0.4726], ["N", 0.0, 0.8333, 0.4726], ["N", 1.0, 0.3333, 0.4726], ["Ga", 0.1667, 0.6667, 0.431], ["Ga", 0.3333, 1.0, 0.431], ["Ga", 0.1667, 0.1667, 0.431], ["Ga", 0.3333, 0.5, 0.431], ["Ga", 0.5, 0.8333, 0.431], ["Ga", 0.5, 0.3333, 0.431], ["Ga", 0.6667, 0.6667, 0.431], ["Ga", 0.8333, 1.0, 0.431], ["Ga", 0.6667, 0.1667, 0.431], ["Ga", 0.8333, 0.5, 0.431], ["Ga", 0.0, 0.8333, 0.431], ["Ga", 1.0, 0.3333, 0.431], ["N", 0.0, 0.5, 0.4173], ["N", 0.1667, 0.8333, 0.4173], ["N", 0.0, 0.0, 0.4173], ["N", 0.1667, 0.3333, 0.4173], ["N", 0.3333, 0.6667, 0.4173], ["N", 0.3333, 0.1667, 0.4173], ["N", 0.5, 0.5, 0.4173], ["N", 0.6667, 0.8333, 0.4173], ["N", 0.5, 0.0, 0.4173], ["N", 0.6667, 0.3333, 0.4173], ["N", 0.8333, 0.6667, 0.4173], ["N", 0.8333, 0.1667, 0.4173], ["Ga", 0.0, 0.5, 0.3757], ["Ga", 0.1667, 0.8333, 0.3757], ["Ga", 0.0, 0.0, 0.3757], ["Ga", 0.1667, 0.3333, 0.3757], ["Ga", 0.3333, 0.6667, 0.3757], ["Ga", 0.3333, 0.1667, 0.3757], ["Ga", 0.5, 0.5, 0.3757], ["Ga", 0.6667, 0.8333, 0.3757], ["Ga", 0.5, 0.0, 0.3757], ["Ga", 0.6667, 0.3333, 0.3757], ["Ga", 0.8333, 0.6667, 0.3757], ["Ga", 0.8333, 0.1667, 0.3757], ["N", 0.1667, 0.6667, 0.3621], ["N", 0.3333, 1.0, 0.3621], ["N", 0.1667, 0.1667, 0.3621], ["N", 0.3333, 0.5, 0.3621], ["N", 0.5, 0.8333, 0.3621], ["N", 0.5, 0.3333, 0.3621], ["N", 0.6667, 0.6667, 0.3621], ["N", 0.8333, 1.0, 0.3621], ["N", 0.6667, 0.1667, 0.3621], ["N", 0.8333, 0.5, 0.3621], ["N", 0.0, 0.8333, 0.3621], ["N", 1.0, 0.3333, 0.3621], ["H", 0.3333, 1.0, 0.3404], ["H", 0.1667, 0.1667, 0.3404], ["H", 0.3333, 0.5, 0.3404], ["H", 0.5, 0.8333, 0.3404], ["H", 0.6667, 0.6667, 0.3404], ["H", 0.6667, 0.1667, 0.3404], ["H", 0.8333, 0.5, 0.3404], ["H", 0.0, 0.8333, 0.3404], ["H", 1.0, 0.3333, 0.3404], ["Ga", 0.9951, 0.5005, 0.0017], ["Ga", 0.1695, 0.8349, 0.0009], ["Ga", 0.0067, 0.0034, 0.0014], ["Ga", 0.1604, 0.3303, 0.9995], ["Ga", 0.3326, 0.6726, 0.9963], ["Ga", 0.3355, 0.1727, 0.0006], ["Ga", 0.5015, 0.5039, 0.001], ["Ga", 0.6692, 0.8397, 0.006], ["Ga", 0.5027, 0.0045, 0.9991], ["Ga", 0.6713, 0.3382, 0.9984], ["Ga", 0.8399, 0.6731, 0.0005], ["Ga", 0.8345, 0.1733, 0.9959], ["N", 0.1666, 0.6666, 0.0135], ["N", 0.3356, 0.0052, 0.013], ["N", 0.1702, 0.1692, 0.0149], ["N", 0.332, 0.5028, 0.0107], ["N", 0.5, 0.8345, 0.0136], ["N", 0.5022, 0.3394, 0.0143], ["N", 0.668, 0.6706, 0.0127], ["N", 0.8379, 0.0061, 0.0122], ["N", 0.6684, 0.1705, 0.0125], ["N", 0.8284, 0.5047, 0.0147], ["N", 0.0035, 0.8373, 0.0159], ["N", 0.9972, 0.3322, 0.014], ["Ga", 0.1665, 0.6664, 0.0549], ["Ga", 0.3335, 0.0009, 0.0548], ["Ga", 0.1678, 0.1672, 0.0556], ["Ga", 0.3322, 0.5004, 0.054], ["Ga", 0.4979, 0.8332, 0.0555], ["Ga", 0.5007, 0.3336, 0.0553], ["Ga", 0.6673, 0.6659, 0.0557], ["Ga", 0.836, 0.0034, 0.0552], ["Ga", 0.6676, 0.1677, 0.0541], ["Ga", 0.8321, 0.5, 0.0555], ["Ga", 0.0008, 0.8338, 0.056], ["Ga", 0.9991, 0.3323, 0.0549], ["N", 0.0, 0.5, 0.0688], ["N", 0.1667, 0.8333, 0.0688], ["N", 0.0, 0.0, 0.0688], ["N", 0.1667, 0.3333, 0.0688], ["N", 0.3333, 0.6667, 0.0688], ["N", 0.3333, 0.1667, 0.0688], ["N", 0.5, 0.5, 0.0688], ["N", 0.6667, 0.8333, 0.0688], ["N", 0.5, 0.0, 0.0688], ["N", 0.6667, 0.3333, 0.0688], ["N", 0.8333, 0.6667, 0.0688], ["N", 0.8333, 0.1667, 0.0688], ["Ga", 0.0, 0.5, 0.1105], ["Ga", 0.1667, 0.8333, 0.1105], ["Ga", 0.0, 0.0, 0.1105], ["Ga", 0.1667, 0.3333, 0.1105], ["Ga", 0.3333, 0.6667, 0.1105], ["Ga", 0.3333, 0.1667, 0.1105], ["Ga", 0.5, 0.5, 0.1105], ["Ga", 0.6667, 0.8333, 0.1105], ["Ga", 0.5, 0.0, 0.1105], ["Ga", 0.6667, 0.3333, 0.1105], ["Ga", 0.8333, 0.6667, 0.1105], ["Ga", 0.8333, 0.1667, 0.1105], ["N", 0.1667, 0.6667, 0.1241], ["N", 0.3333, 1.0, 0.1241], ["N", 0.1667, 0.1667, 0.1241], ["N", 0.3333, 0.5, 0.1241], ["N", 0.5, 0.8333, 0.1241], ["N", 0.5, 0.3333, 0.1241], ["N", 0.6667, 0.6667, 0.1241], ["N", 0.8333, 1.0, 0.1241], ["N", 0.6667, 0.1667, 0.1241], ["N", 0.8333, 0.5, 0.1241], ["N", 0.0, 0.8333, 0.1241], ["N", 1.0, 0.3333, 0.1241], ["Ga", 0.1667, 0.6667, 0.1657], ["Ga", 0.3333, 1.0, 0.1657], ["Ga", 0.1667, 0.1667, 0.1657], ["Ga", 0.3333, 0.5, 0.1657], ["Ga", 0.5, 0.8333, 0.1657], ["Ga", 0.5, 0.3333, 0.1657], ["Ga", 0.6667, 0.6667, 0.1657], ["Ga", 0.8333, 1.0, 0.1657], ["Ga", 0.6667, 0.1667, 0.1657], ["Ga", 0.8333, 0.5, 0.1657], ["Ga", 0.0, 0.8333, 0.1657], ["Ga", 1.0, 0.3333, 0.1657], ["N", 0.0, 0.5, 0.1793], ["N", 0.1667, 0.8333, 0.1793], ["N", 0.0, 0.0, 0.1793], ["N", 0.1667, 0.3333, 0.1793], ["N", 0.3333, 0.6667, 0.1793], ["N", 0.3333, 0.1667, 0.1793], ["N", 0.5, 0.5, 0.1793], ["N", 0.6667, 0.8333, 0.1793], ["N", 0.5, 0.0, 0.1793], ["N", 0.6667, 0.3333, 0.1793], ["N", 0.8333, 0.6667, 0.1793], ["N", 0.8333, 0.1667, 0.1793], ["Ga", 0.0, 0.5, 0.2209], ["Ga", 0.1667, 0.8333, 0.2209], ["Ga", 0.0, 0.0, 0.2209], ["Ga", 0.1667, 0.3333, 0.2209], ["Ga", 0.3333, 0.6667, 0.2209], ["Ga", 0.3333, 0.1667, 0.2209], ["Ga", 0.5, 0.5, 0.2209], ["Ga", 0.6667, 0.8333, 0.2209], ["Ga", 0.5, 0.0, 0.2209], ["Ga", 0.6667, 0.3333, 0.2209], ["Ga", 0.8333, 0.6667, 0.2209], ["Ga", 0.8333, 0.1667, 0.2209], ["N", 0.1667, 0.6667, 0.2345], ["N", 0.3333, 1.0, 0.2345], ["N", 0.1667, 0.1667, 0.2345], ["N", 0.3333, 0.5, 0.2345], ["N", 0.5, 0.8333, 0.2345], ["N", 0.5, 0.3333, 0.2345], ["N", 0.6667, 0.6667, 0.2345], ["N", 0.8333, 1.0, 0.2345], ["N", 0.6667, 0.1667, 0.2345], ["N", 0.8333, 0.5, 0.2345], ["N", 0.0, 0.8333, 0.2345], ["N", 1.0, 0.3333, 0.2345], ["H", 0.3333, 1.0, 0.2562], ["H", 0.1667, 0.1667, 0.2562], ["H", 0.3333, 0.5, 0.2562], ["H", 0.5, 0.8333, 0.2562], ["H", 0.6667, 0.6667, 0.2562], ["H", 0.6667, 0.1667, 0.2562], ["H", 0.8333, 0.5, 0.2562], ["H", 0.0, 0.8333, 0.2562], ["H", 1.0, 0.3333, 0.2562], ["O", 0.1154, 0.806, 0.6363], ["O", 0.9041, 0.1701, 0.7669], ["B", 0.8774, 0.9677, 0.8959], ["B", 0.1713, 0.1537, 0.8178], ["O", 0.4998, 0.8713, 0.8744], ["O", 0.3449, 0.7969, 0.6868], ["Hf", 0.493, 0.8047, 0.6586], ["O", 0.2069, 0.1581, 0.7032], ["B", 0.5513, 0.3718, 0.7583], ["O", 0.7418, 0.9364, 0.7666], ["O", 0.134, 0.7713, 0.6962], ["Hf", 0.6183, 0.0758, 0.8745], ["O", 0.1294, 0.4864, 0.957], ["O", 0.4635, 0.2477, 0.7713], ["O", 0.6356, 0.3325, 0.6383], ["O", 0.9969, 0.9571, 0.635], ["O", 0.4701, 0.3431, 0.8825], ["N", 0.9029, 0.2193, 0.6389], ["O", 0.8616, 0.9682, 0.8266], ["Hf", 0.9295, 0.9994, 0.7871], ["B", 0.3997, 0.3819, 0.8998], ["O", 0.3536, 0.235, 0.9608], ["B", 0.0437, 0.248, 0.6482], ["O", 0.089, 0.1105, 0.7482], ["B", 0.8094, 0.4107, 0.8526], ["O", 0.1543, 0.6171, 0.9178], ["O", 0.8804, 0.7256, 0.963], ["Hf", 0.4496, 0.2794, 0.6657], ["O", 0.263, 0.276, 0.905], ["O", 0.5602, 0.1485, 0.804], ["O", 0.1009, 0.2454, 0.9651], ["O", 0.5312, 0.4868, 0.9578], ["B", 0.938, 0.7303, 0.794], ["B", 0.144, 0.6855, 0.895], ["O", 0.4578, 0.4487, 0.6376], ["O", 0.1291, 0.8168, 0.9624], ["O", 0.7912, 0.9683, 0.8752], ["O", 0.296, 0.8382, 0.7351], ["N", 0.8979, 0.8444, 0.899], ["O", 0.4441, 0.0869, 0.8705], ["O", 0.5633, 0.8325, 0.7241], ["O", 0.4705, 0.9763, 0.6358], ["O", 0.2646, 0.2099, 0.8385], ["O", 0.4873, 0.4422, 0.7428], ["B", 0.0148, 0.8315, 0.9609], ["B", 0.0445, 0.9057, 0.8893], ["N", 0.6498, 0.8143, 0.635], ["O", 0.9325, 0.3164, 0.9282], ["B", 0.4187, 0.0541, 0.648], ["O", 0.4746, 0.9723, 0.9617], ["O", 0.7835, 0.1257, 0.9588], ["B", 0.1175, 0.4451, 0.7154], ["O", 0.8923, 0.5068, 0.833], ["Hf", 0.3111, 0.1466, 0.8746], ["B", 0.4374, 0.5218, 0.7578], ["B", 0.7919, 0.7144, 0.9117], ["O", 0.1111, 0.0072, 0.8124], ["B", 0.3846, 0.8335, 0.8899], ["Hf", 0.1269, 0.145, 0.9354], ["O", 0.7849, 0.343, 0.7965], ["B", 0.6823, 0.2544, 0.8144], ["O", 0.7497, 0.0718, 0.7263], ["B", 0.865, 0.4824, 0.8042], ["O", 0.3966, 0.0136, 0.7683], ["O", 0.6752, 0.6967, 0.9272], ["O", 0.4231, 0.6047, 0.6694], ["O", 0.5294, 0.6622, 0.7573], ["B", 0.5306, 0.7859, 0.7519], ["B", 0.2128, 0.6107, 0.943], ["Hf", 0.1191, 0.3079, 0.7597], ["B", 0.7948, 0.0027, 0.8464], ["O", 0.4315, 0.0912, 0.6756], ["O", 0.091, 0.9296, 0.7224], ["B", 0.1295, 0.0679, 0.7246], ["N", 0.6919, 0.4404, 0.7537], ["O", 0.8141, 0.3428, 0.6693], ["B", 0.3879, 0.8956, 0.7574], ["B", 0.4937, 0.335, 0.9584], ["O", 0.0895, 0.9335, 0.8603], ["B", 0.9039, 0.3472, 0.6478], ["O", 0.3654, 0.1282, 0.6323], ["O", 0.6968, 0.2829, 0.8438], ["O", 0.3968, 0.8772, 0.9174], ["O", 0.7286, 0.0735, 0.8403], ["O", 0.7149, 0.138, 0.9108], ["Hf", 0.7994, 0.8558, 0.6635], ["B", 0.7915, 0.0622, 0.7533], ["Hf", 0.1447, 0.644, 0.6597], ["O", 0.8598, 0.7131, 0.6374], ["B", 0.3957, 0.4817, 0.66], ["O", 0.1574, 0.999, 0.9053], ["N", 0.6339, 0.3994, 0.6861], ["B", 0.2681, 0.8078, 0.7077], ["O", 0.1622, 0.3147, 0.6325], ["O", 0.3127, 0.4544, 0.7702], ["N", 0.9019, 0.5918, 0.7841], ["O", 0.9577, 0.0818, 0.9116], ["O", 0.9023, 0.4289, 0.9679], ["O", 0.456, 0.5107, 0.9124], ["B", 0.0007, 0.8291, 0.6442], ["B", 0.4057, 0.8564, 0.9459], ["B", 0.0573, 0.8975, 0.8321], ["O", 0.1236, 0.5154, 0.6917], ["O", 0.6788, 0.9425, 0.6828], ["O", 0.912, 0.8164, 0.7782], ["O", 0.1112, 0.2075, 0.8001], ["N", 0.3368, 0.7128, 0.9568], ["O", 0.3085, 0.6946, 0.6335], ["B", 0.1834, 0.2678, 0.6925], ["O", 0.7886, 0.5901, 0.9068], ["B", 0.069, 0.8503, 0.6991], ["O", 0.3246, 0.3605, 0.6774], ["B", 0.8816, 0.5675, 0.8926], ["Hf", 0.6858, 0.5502, 0.7157], ["B", 0.9854, 0.4089, 0.9497], ["B", 0.664, 0.9505, 0.7117], ["B", 0.8317, 0.5511, 0.756], ["O", 0.8293, 0.4371, 0.8806], ["O", 0.0716, 0.447, 0.742], ["O", 0.7178, 0.7156, 0.6931], ["O", 0.9937, 0.8495, 0.6762], ["B", 0.8067, 0.1904, 0.9329], ["O", 0.8797, 0.6263, 0.7309], ["O", 0.2529, 0.7648, 0.8777], ["B", 0.7074, 0.3665, 0.6649], ["O", 0.0164, 0.6736, 0.8888], ["O", 0.6004, 0.3134, 0.9617], ["O", 0.0381, 0.9718, 0.9624], ["B", 0.5593, 0.5688, 0.9319], ["O", 0.4585, 0.8336, 0.768], ["O", 0.06, 0.2145, 0.6755], ["N", 0.9964, 0.4857, 0.6366], ["O", 0.9881, 0.7676, 0.822], ["B", 0.4793, 0.1387, 0.7812], ["O", 0.1727, 0.3503, 0.7159]]}, "structure_after_r2scan": {"lattice_angstrom": [[9.567, 5.524, 0.0], [-9.567, 5.524, 0.0], [0.0, 0.0, 47.026]], "sites_fractional": [["Ga", 0.9989, 0.4967, 0.597], ["Ga", 0.1595, 0.8287, 0.596], ["Ga", 1.0, 0.9965, 0.5962], ["Ga", 0.1643, 0.3324, 0.5945], ["Ga", 0.3285, 0.6684, 0.5952], ["Ga", 0.3334, 0.1608, 0.5948], ["Ga", 0.4957, 0.4979, 0.598], ["Ga", 0.6663, 0.8322, 0.5963], ["Ga", 0.4983, 0.9976, 0.5956], ["Ga", 0.6637, 0.3344, 0.599], ["Ga", 0.8329, 0.6692, 0.5983], ["Ga", 0.8444, 0.1733, 0.6004], ["N", 0.1614, 0.6651, 0.5823], ["N", 0.3296, 0.9927, 0.5823], ["N", 0.168, 0.1635, 0.5829], ["N", 0.3335, 0.5026, 0.5835], ["N", 0.4989, 0.8331, 0.5824], ["N", 0.4986, 0.3327, 0.5837], ["N", 0.6637, 0.6615, 0.5837], ["N", 0.8353, 0.0035, 0.584], ["N", 0.6695, 0.1684, 0.586], ["N", 0.8297, 0.4997, 0.5847], ["N", 0.9972, 0.8306, 0.5817], ["N", 0.0001, 0.3344, 0.5813], ["Ga", 0.1653, 0.6662, 0.5412], ["Ga", 0.3324, 0.9982, 0.541], ["Ga", 0.1664, 0.1656, 0.5413], ["Ga", 0.3339, 0.5006, 0.5416], ["Ga", 0.5001, 0.8333, 0.5412], ["Ga", 0.5007, 0.3341, 0.5418], ["Ga", 0.6667, 0.6656, 0.542], ["Ga", 0.834, 0.0016, 0.5422], ["Ga", 0.6686, 0.1679, 0.5428], ["Ga", 0.8329, 0.5004, 0.5425], ["Ga", 0.9994, 0.8327, 0.541], ["Ga", 0.9993, 0.3334, 0.541], ["N", 0.0, 0.5, 0.5278], ["N", 0.1667, 0.8333, 0.5278], ["N", 0.0, 0.0, 0.5278], ["N", 0.1667, 0.3333, 0.5278], ["N", 0.3333, 0.6667, 0.5278], ["N", 0.3333, 0.1667, 0.5278], ["N", 0.5, 0.5, 0.5278], ["N", 0.6667, 0.8333, 0.5278], ["N", 0.5, 0.0, 0.5278], ["N", 0.6667, 0.3333, 0.5278], ["N", 0.8333, 0.6667, 0.5278], ["N", 0.8333, 0.1667, 0.5278], ["Ga", 0.0, 0.5, 0.4862], ["Ga", 0.1667, 0.8333, 0.4862], ["Ga", 0.0, 0.0, 0.4862], ["Ga", 0.1667, 0.3333, 0.4862], ["Ga", 0.3333, 0.6667, 0.4862], ["Ga", 0.3333, 0.1667, 0.4862], ["Ga", 0.5, 0.5, 0.4862], ["Ga", 0.6667, 0.8333, 0.4862], ["Ga", 0.5, 0.0, 0.4862], ["Ga", 0.6667, 0.3333, 0.4862], ["Ga", 0.8333, 0.6667, 0.4862], ["Ga", 0.8333, 0.1667, 0.4862], ["N", 0.1667, 0.6667, 0.4726], ["N", 0.3333, 1.0, 0.4726], ["N", 0.1667, 0.1667, 0.4726], ["N", 0.3333, 0.5, 0.4726], ["N", 0.5, 0.8333, 0.4726], ["N", 0.5, 0.3333, 0.4726], ["N", 0.6667, 0.6667, 0.4726], ["N", 0.8333, 1.0, 0.4726], ["N", 0.6667, 0.1667, 0.4726], ["N", 0.8333, 0.5, 0.4726], ["N", 0.0, 0.8333, 0.4726], ["N", 1.0, 0.3333, 0.4726], ["Ga", 0.1667, 0.6667, 0.431], ["Ga", 0.3333, 1.0, 0.431], ["Ga", 0.1667, 0.1667, 0.431], ["Ga", 0.3333, 0.5, 0.431], ["Ga", 0.5, 0.8333, 0.431], ["Ga", 0.5, 0.3333, 0.431], ["Ga", 0.6667, 0.6667, 0.431], ["Ga", 0.8333, 1.0, 0.431], ["Ga", 0.6667, 0.1667, 0.431], ["Ga", 0.8333, 0.5, 0.431], ["Ga", 0.0, 0.8333, 0.431], ["Ga", 1.0, 0.3333, 0.431], ["N", 0.0, 0.5, 0.4173], ["N", 0.1667, 0.8333, 0.4173], ["N", 0.0, 0.0, 0.4173], ["N", 0.1667, 0.3333, 0.4173], ["N", 0.3333, 0.6667, 0.4173], ["N", 0.3333, 0.1667, 0.4173], ["N", 0.5, 0.5, 0.4173], ["N", 0.6667, 0.8333, 0.4173], ["N", 0.5, 0.0, 0.4173], ["N", 0.6667, 0.3333, 0.4173], ["N", 0.8333, 0.6667, 0.4173], ["N", 0.8333, 0.1667, 0.4173], ["Ga", 0.0, 0.5, 0.3757], ["Ga", 0.1667, 0.8333, 0.3757], ["Ga", 0.0, 0.0, 0.3757], ["Ga", 0.1667, 0.3333, 0.3757], ["Ga", 0.3333, 0.6667, 0.3757], ["Ga", 0.3333, 0.1667, 0.3757], ["Ga", 0.5, 0.5, 0.3757], ["Ga", 0.6667, 0.8333, 0.3757], ["Ga", 0.5, 0.0, 0.3757], ["Ga", 0.6667, 0.3333, 0.3757], ["Ga", 0.8333, 0.6667, 0.3757], ["Ga", 0.8333, 0.1667, 0.3757], ["N", 0.1667, 0.6667, 0.3621], ["N", 0.3333, 1.0, 0.3621], ["N", 0.1667, 0.1667, 0.3621], ["N", 0.3333, 0.5, 0.3621], ["N", 0.5, 0.8333, 0.3621], ["N", 0.5, 0.3333, 0.3621], ["N", 0.6667, 0.6667, 0.3621], ["N", 0.8333, 1.0, 0.3621], ["N", 0.6667, 0.1667, 0.3621], ["N", 0.8333, 0.5, 0.3621], ["N", 0.0, 0.8333, 0.3621], ["N", 1.0, 0.3333, 0.3621], ["H", 0.3333, 1.0, 0.3404], ["H", 0.1667, 0.1667, 0.3404], ["H", 0.3333, 0.5, 0.3404], ["H", 0.5, 0.8333, 0.3404], ["H", 0.6667, 0.6667, 0.3404], ["H", 0.6667, 0.1667, 0.3404], ["H", 0.8333, 0.5, 0.3404], ["H", 0.0, 0.8333, 0.3404], ["H", 1.0, 0.3333, 0.3404], ["Ga", 0.9961, 0.4967, 0.0016], ["Ga", 0.1687, 0.8339, 0.0008], ["Ga", 0.0066, 0.003, 0.0016], ["Ga", 0.1627, 0.3297, 0.9995], ["Ga", 0.3314, 0.6712, 0.997], ["Ga", 0.3377, 0.1733, 0.0001], ["Ga", 0.5032, 0.5035, 0.0007], ["Ga", 0.6694, 0.8402, 0.0055], ["Ga", 0.5006, 0.001, 0.9984], ["Ga", 0.6787, 0.3381, 0.9967], ["Ga", 0.8409, 0.6752, 0.0006], ["Ga", 0.8327, 0.1726, 0.9954], ["N", 0.1657, 0.6659, 0.0138], ["N", 0.3354, 0.0045, 0.0128], ["N", 0.1714, 0.1688, 0.0144], ["N", 0.3337, 0.5026, 0.0109], ["N", 0.4996, 0.833, 0.0137], ["N", 0.5049, 0.3393, 0.0137], ["N", 0.6686, 0.6711, 0.0126], ["N", 0.8385, 0.006, 0.0124], ["N", 0.6661, 0.1671, 0.0121], ["N", 0.8311, 0.5076, 0.0145], ["N", 0.0044, 0.8383, 0.016], ["N", 0.9995, 0.3297, 0.0144], ["Ga", 0.1662, 0.6664, 0.055], ["Ga", 0.3336, 0.001, 0.0546], ["Ga", 0.1681, 0.1673, 0.0554], ["Ga", 0.3326, 0.5003, 0.054], ["Ga", 0.498, 0.8332, 0.0554], ["Ga", 0.5012, 0.3336, 0.0548], ["Ga", 0.6672, 0.666, 0.0556], ["Ga", 0.8359, 0.0035, 0.0551], ["Ga", 0.667, 0.1674, 0.0538], ["Ga", 0.832, 0.5002, 0.0552], ["Ga", 0.0008, 0.8337, 0.0561], ["Ga", 0.9994, 0.332, 0.055], ["N", 0.0, 0.5, 0.0688], ["N", 0.1667, 0.8333, 0.0688], ["N", 0.0, 0.0, 0.0688], ["N", 0.1667, 0.3333, 0.0688], ["N", 0.3333, 0.6667, 0.0688], ["N", 0.3333, 0.1667, 0.0688], ["N", 0.5, 0.5, 0.0688], ["N", 0.6667, 0.8333, 0.0688], ["N", 0.5, 0.0, 0.0688], ["N", 0.6667, 0.3333, 0.0688], ["N", 0.8333, 0.6667, 0.0688], ["N", 0.8333, 0.1667, 0.0688], ["Ga", 0.0, 0.5, 0.1105], ["Ga", 0.1667, 0.8333, 0.1105], ["Ga", 0.0, 0.0, 0.1105], ["Ga", 0.1667, 0.3333, 0.1105], ["Ga", 0.3333, 0.6667, 0.1105], ["Ga", 0.3333, 0.1667, 0.1105], ["Ga", 0.5, 0.5, 0.1105], ["Ga", 0.6667, 0.8333, 0.1105], ["Ga", 0.5, 0.0, 0.1105], ["Ga", 0.6667, 0.3333, 0.1105], ["Ga", 0.8333, 0.6667, 0.1105], ["Ga", 0.8333, 0.1667, 0.1105], ["N", 0.1667, 0.6667, 0.1241], ["N", 0.3333, 1.0, 0.1241], ["N", 0.1667, 0.1667, 0.1241], ["N", 0.3333, 0.5, 0.1241], ["N", 0.5, 0.8333, 0.1241], ["N", 0.5, 0.3333, 0.1241], ["N", 0.6667, 0.6667, 0.1241], ["N", 0.8333, 1.0, 0.1241], ["N", 0.6667, 0.1667, 0.1241], ["N", 0.8333, 0.5, 0.1241], ["N", 0.0, 0.8333, 0.1241], ["N", 1.0, 0.3333, 0.1241], ["Ga", 0.1667, 0.6667, 0.1657], ["Ga", 0.3333, 1.0, 0.1657], ["Ga", 0.1667, 0.1667, 0.1657], ["Ga", 0.3333, 0.5, 0.1657], ["Ga", 0.5, 0.8333, 0.1657], ["Ga", 0.5, 0.3333, 0.1657], ["Ga", 0.6667, 0.6667, 0.1657], ["Ga", 0.8333, 1.0, 0.1657], ["Ga", 0.6667, 0.1667, 0.1657], ["Ga", 0.8333, 0.5, 0.1657], ["Ga", 0.0, 0.8333, 0.1657], ["Ga", 1.0, 0.3333, 0.1657], ["N", 0.0, 0.5, 0.1793], ["N", 0.1667, 0.8333, 0.1793], ["N", 0.0, 0.0, 0.1793], ["N", 0.1667, 0.3333, 0.1793], ["N", 0.3333, 0.6667, 0.1793], ["N", 0.3333, 0.1667, 0.1793], ["N", 0.5, 0.5, 0.1793], ["N", 0.6667, 0.8333, 0.1793], ["N", 0.5, 0.0, 0.1793], ["N", 0.6667, 0.3333, 0.1793], ["N", 0.8333, 0.6667, 0.1793], ["N", 0.8333, 0.1667, 0.1793], ["Ga", 0.0, 0.5, 0.2209], ["Ga", 0.1667, 0.8333, 0.2209], ["Ga", 0.0, 0.0, 0.2209], ["Ga", 0.1667, 0.3333, 0.2209], ["Ga", 0.3333, 0.6667, 0.2209], ["Ga", 0.3333, 0.1667, 0.2209], ["Ga", 0.5, 0.5, 0.2209], ["Ga", 0.6667, 0.8333, 0.2209], ["Ga", 0.5, 0.0, 0.2209], ["Ga", 0.6667, 0.3333, 0.2209], ["Ga", 0.8333, 0.6667, 0.2209], ["Ga", 0.8333, 0.1667, 0.2209], ["N", 0.1667, 0.6667, 0.2345], ["N", 0.3333, 1.0, 0.2345], ["N", 0.1667, 0.1667, 0.2345], ["N", 0.3333, 0.5, 0.2345], ["N", 0.5, 0.8333, 0.2345], ["N", 0.5, 0.3333, 0.2345], ["N", 0.6667, 0.6667, 0.2345], ["N", 0.8333, 1.0, 0.2345], ["N", 0.6667, 0.1667, 0.2345], ["N", 0.8333, 0.5, 0.2345], ["N", 0.0, 0.8333, 0.2345], ["N", 1.0, 0.3333, 0.2345], ["H", 0.3333, 1.0, 0.2562], ["H", 0.1667, 0.1667, 0.2562], ["H", 0.3333, 0.5, 0.2562], ["H", 0.5, 0.8333, 0.2562], ["H", 0.6667, 0.6667, 0.2562], ["H", 0.6667, 0.1667, 0.2562], ["H", 0.8333, 0.5, 0.2562], ["H", 0.0, 0.8333, 0.2562], ["H", 1.0, 0.3333, 0.2562], ["O", 0.1163, 0.8079, 0.6363], ["O", 0.9151, 0.1731, 0.7686], ["B", 0.8842, 0.9709, 0.8954], ["B", 0.1893, 0.1549, 0.8186], ["O", 0.5047, 0.8554, 0.8747], ["O", 0.3477, 0.8031, 0.6876], ["Hf", 0.4967, 0.8151, 0.6592], ["O", 0.2165, 0.1663, 0.7019], ["B", 0.5412, 0.3533, 0.7563], ["O", 0.768, 0.9356, 0.7658], ["O", 0.1317, 0.7687, 0.6966], ["Hf", 0.6213, 0.0595, 0.8736], ["O", 0.0929, 0.4978, 0.9599], ["O", 0.4694, 0.2176, 0.7656], ["O", 0.6342, 0.3399, 0.6393], ["O", 0.9993, 0.9608, 0.6349], ["O", 0.48, 0.3265, 0.8875], ["N", 0.9024, 0.2229, 0.6395], ["O", 0.8784, 0.9705, 0.8265], ["Hf", 0.951, 0.0023, 0.7872], ["B", 0.4042, 0.3749, 0.9005], ["O", 0.3532, 0.2349, 0.9602], ["B", 0.0427, 0.2499, 0.6486], ["O", 0.1012, 0.1184, 0.7474], ["B", 0.81, 0.404, 0.8533], ["O", 0.1624, 0.5952, 0.9157], ["O", 0.8816, 0.7311, 0.9632], ["Hf", 0.4479, 0.2846, 0.6673], ["O", 0.2639, 0.2762, 0.9036], ["O", 0.5489, 0.1454, 0.8069], ["O", 0.1169, 0.2674, 0.9631], ["O", 0.5325, 0.4879, 0.957], ["B", 0.955, 0.7301, 0.7941], ["B", 0.149, 0.6692, 0.8941], ["O", 0.459, 0.4561, 0.6377], ["O", 0.1287, 0.8191, 0.9624], ["O", 0.8001, 0.9751, 0.8745], ["O", 0.2884, 0.8278, 0.7361], ["N", 0.9038, 0.8466, 0.8981], ["O", 0.4466, 0.0709, 0.8707], ["O", 0.5727, 0.8404, 0.7228], ["O", 0.472, 0.9827, 0.6361], ["O", 0.2804, 0.2109, 0.8398], ["O", 0.4587, 0.4026, 0.7404], ["B", 0.016, 0.8366, 0.9608], ["B", 0.0516, 0.9068, 0.8893], ["N", 0.6515, 0.8214, 0.6352], ["O", 0.918, 0.3099, 0.9291], ["B", 0.4217, 0.0621, 0.6486], ["O", 0.468, 0.9586, 0.9614], ["O", 0.7839, 0.1081, 0.9586], ["B", 0.1196, 0.448, 0.7156], ["O", 0.885, 0.5016, 0.8332], ["Hf", 0.3202, 0.1385, 0.8757], ["B", 0.4314, 0.5006, 0.754], ["B", 0.7963, 0.7153, 0.9099], ["O", 0.1315, 0.0085, 0.8131], ["B", 0.3871, 0.8171, 0.8895], ["Hf", 0.1328, 0.1519, 0.9351], ["O", 0.7697, 0.3393, 0.7967], ["B", 0.6748, 0.2493, 0.8157], ["O", 0.7663, 0.0752, 0.7271], ["B", 0.8561, 0.4776, 0.8045], ["O", 0.4138, 0.9855, 0.7717], ["O", 0.6797, 0.6958, 0.9257], ["O", 0.4283, 0.6149, 0.6697], ["O", 0.5335, 0.6383, 0.7467], ["B", 0.5212, 0.7594, 0.7464], ["B", 0.1995, 0.6015, 0.9434], ["Hf", 0.1247, 0.3112, 0.7601], ["B", 0.8008, 0.9979, 0.8449], ["O", 0.4363, 0.0981, 0.6762], ["O", 0.1031, 0.9382, 0.7214], ["B", 0.1412, 0.0764, 0.7236], ["N", 0.6782, 0.4557, 0.7564], ["O", 0.8117, 0.3478, 0.6697], ["B", 0.3856, 0.8686, 0.7576], ["B", 0.493, 0.3352, 0.9575], ["O", 0.1019, 0.9293, 0.8608], ["B", 0.9016, 0.3504, 0.6487], ["O", 0.3665, 0.1349, 0.6332], ["O", 0.7009, 0.2731, 0.8451], ["O", 0.3944, 0.859, 0.9171], ["O", 0.7217, 0.0542, 0.8377], ["O", 0.7105, 0.1214, 0.9107], ["Hf", 0.803, 0.8628, 0.6633], ["B", 0.8088, 0.0618, 0.7539], ["Hf", 0.1454, 0.6461, 0.6598], ["O", 0.8608, 0.7164, 0.6372], ["B", 0.3994, 0.4919, 0.66], ["O", 0.1619, 0.9995, 0.906], ["N", 0.634, 0.4107, 0.6869], ["B", 0.265, 0.8043, 0.7084], ["O", 0.1603, 0.3143, 0.6325], ["O", 0.3201, 0.4614, 0.7701], ["N", 0.9004, 0.588, 0.7844], ["O", 0.9616, 0.0837, 0.9118], ["O", 0.866, 0.3828, 0.9725], ["O", 0.4614, 0.5083, 0.9109], ["B", 0.0015, 0.8316, 0.6443], ["B", 0.4, 0.8415, 0.9457], ["B", 0.0768, 0.8967, 0.8322], ["O", 0.1266, 0.518, 0.6917], ["O", 0.6896, 0.9553, 0.6825], ["O", 0.9383, 0.8221, 0.7782], ["O", 0.131, 0.2086, 0.8003], ["N", 0.3261, 0.6986, 0.9573], ["O", 0.3114, 0.6997, 0.6339], ["B", 0.1871, 0.2747, 0.6923], ["O", 0.7937, 0.5912, 0.9051], ["B", 0.0723, 0.8532, 0.6988], ["O", 0.3252, 0.371, 0.6773], ["B", 0.8869, 0.5635, 0.8924], ["Hf", 0.6745, 0.5594, 0.7174], ["B", 0.9563, 0.3944, 0.9515], ["B", 0.6782, 0.9593, 0.7116], ["B", 0.8228, 0.5527, 0.7571], ["O", 0.8351, 0.4318, 0.8811], ["O", 0.075, 0.4499, 0.7423], ["O", 0.7218, 0.7254, 0.6929], ["O", 0.9955, 0.852, 0.6762], ["B", 0.7997, 0.1743, 0.933], ["O", 0.8676, 0.6234, 0.7313], ["O", 0.2567, 0.7485, 0.8766], ["B", 0.7067, 0.3752, 0.6658], ["O", 0.0237, 0.6654, 0.8903], ["O", 0.5984, 0.3125, 0.9608], ["O", 0.0419, 0.9783, 0.9626], ["B", 0.5634, 0.5687, 0.9306], ["O", 0.4416, 0.7852, 0.7646], ["O", 0.0612, 0.2187, 0.676], ["N", 0.9954, 0.4886, 0.6371], ["O", 0.0111, 0.7669, 0.8217], ["B", 0.4826, 0.1196, 0.7811], ["O", 0.1755, 0.3535, 0.7161]]}, "definitions": "The barrier for holes is the channel's valence edge less the insulator's, and that for electrons is the insulator's conduction edge less the channel's. By our own rule, the glass's valence edge passes over one filled level for every 20 anions, which in oxides usually puts it 0.2 to 0.7 eV under the highest, and with nitrogen can put it further. Its conduction edge passes over up to as many empty levels that are spread over fewer than ten atoms.", "run_times": ["r²SCAN and HSE06 on the channel's crystal (4 atoms): 11 s on 16 vCPUs (Intel Xeon).", "melt, quench and vibrations of the glass with PET-MAD, 6 runs (126 atoms): 2,631 to 3,437 s each on 4 vCPUs (AMD EPYC).", "r²SCAN relaxation of the glass in the DFT code, 6 runs (126 atoms): 269 to 983 s each on 16 vCPUs (AMD EPYC, Intel Xeon).", "levels of the glass in the DFT code, once with HSE06 and twice with dielectric-dependent PBE0, 6 runs (126 atoms): 377 to 813 s each on 16 vCPUs (AMD EPYC, Intel Xeon).", "melt and quench of the insulator on the channel with PET-MAD, 10 runs (303 atoms): 735 to 3,627 s each on 16 vCPUs (AMD EPYC, Intel Xeon).", "r²SCAN relaxation of the stack in the DFT code, 10 runs (393 atoms): 541 to 1,406 s each on 16 vCPUs (AMD EPYC, Intel Xeon)."]}